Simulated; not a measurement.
{"formula": "FeOCl", "space_group": "Pmmn", "property": "the elastic constants, and the bulk, shear and Young's moduli, in a hybrid", "method": {"name": "small strains in a hybrid, starting from the crystal as relaxed in PBE0", "program": "dft", "run_in": "PBE0", "as_run": ["The DFT code strained the relaxed crystal in PBE0. Its stresses aren't corrected for its coarse k-mesh, since r²SCAN may not hold this insulator's state."], "by_quantity": ["bulk modulus: PBE0, Hill's mean"], "in_general": "The crystal is strained slightly along each independent direction, in the hybrid that relaxed it and its own magnetic order. Each cell's atoms are relaxed on a coarse k-mesh, and r²SCAN's change of stress on a fine one corrects for that, except in a magnetic or correlated insulator, or where a strain nearly closes r²SCAN's gap. The moduli are Hill's means at 0 K. The DFT code relaxes the crystal and each strained cell's atoms, and gives the stresses. Our own scripts combine them and fit the constants."}, "notes": ["The DFT code strained the relaxed crystal in PBE0. Its stresses aren't corrected for its coarse k-mesh, since r²SCAN may not hold this insulator's state."], "caution": "Some of these results are doubtful; see the notes after them.", "values": {"bulk_modulus_in_GPa": 22, "shear_modulus_in_GPa": 14, "Young's_modulus_in_GPa": 34}, "structure": {"origin_choice": 2, "cell": {"a": 3.311, "b": 3.774, "c": 8.852}, "sites": [["Fe", "2a", 0.25, 0.25, 0.1018], ["O", "2b", 0.25, 0.75, 0.0413], ["Cl", "2b", 0.25, 0.75, 0.7056]], "relaxed_in": "PBE0", "starting_structure": "a measured one from the Crystallography Open Database"}, "notes_on_the_results": {"notes": ["Elastic constants in GPa (atoms relaxed under strains of about 1%, x along a and y in the plane of a and b, averaged over magnetic domains): C₁₁ = 140, C₁₂ = 48.1, C₁₃ = 0.8, C₂₂ = 129, C₂₃ = 0.9, C₃₃ = 2.8, C₄₄ = 0.6, C₅₅ = 0.9, C₆₆ = 54.6.", "A polycrystal, by Hill's mean: bulk modulus 22.0 GPa, shear modulus 13.8 GPa, Young's modulus 34.2 GPa, Poisson's ratio 0.24. The crystal is so anisotropic that the mean is only a rough guide, since Reuss's and Voigt's bounds put the bulk modulus between 2.8 and 41.2 GPa and the shear modulus between 1.5 and 26.0 GPa."]}, "run_times": {"this_calculation": ["PBE0 relaxation in a fixed cell for the elastic constants, 9 runs (12 atoms, 32 k-points, spin-polarised): from 2.5 min (1 step) to 9.6 min (7 steps) on 16 vCPUs, summing to 62 min."]}}